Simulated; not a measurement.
{"formula": "CdAsP", "space_group": "I2_12_12_1", "property": "doping limits", "method": {"name": "r²SCAN supercells of the charged native defects, at one k-point, corrected for their size, and set against HSE06's band edges", "program": "VASP 6.6.1, with our DFT code for the band edges and the permittivity, and pydefect 0.10.1 for the correction", "known_error": "Where two crystals' limits differed by 0.75 eV or more, the one with the lower value had reached the higher measured carrier density in 26 of 26 p-type pairs, mostly against three oxides, and 36 of 47 n-type ones, and in wide gaps the limits can be too hopeful by 0.7 eV or more."}, "notes": ["The limits are from vacancies of Cd, As and P; interstitial Cd, As and P; the antisites Cd on As, Cd on P, As on Cd, As on P, P on Cd and P on As. Net charges are in brackets, with any spin. The elements' usual charges are no guide here, so each is taken with its electrons paired at growing charges of both signs, up to one that is too great for it, and beyond 4 only as far as its ions' full charges lead. Unpaired electrons are tried where one of those states has a level for them. A listed state needn't be the defect's stable one anywhere in the gap, and at a high charge may include carriers that the host traps beside it. A defect that rebuilds its bonds in a way that wasn't calculated may cost less, which would make a limit too hopeful. The supercell has 48 atoms, and its images lie 11.2 Å apart. There, at one mean-value k-point, away from Γ, VASP relaxed 154 defect structures with PBEsol, and then, with r²SCAN, each defect's best at each charge that it held. A relaxation stops, often at its first step in the second functional, once it is predicted to gain under 4 meV more in the first or 8 meV in the second, and that gain is counted. One that runs out of steps may have up to 50 meV left. The size correction (after Kumagai and Oba) uses a static permittivity of 13.0 to 17.0 by axis.", "A limit is the Fermi level at which the first of these native defects costs nothing, and says nothing of whether a dopant dissolves or is shallow."], "caution": "Some of these results are doubtful; see the notes after them.", "values": {"host_band_gap_eV": 1.15, "p_type_limit_above_valence_band_eV": 0.0, "n_type_limit_below_conduction_band_eV": -0.36, "growth_for_these_limits": "the best for each doping"}, "structure": {"cell": {"a": 4.594, "b": 7.627, "c": 8.175}, "sites": [["Cd", "4a", 0.1351, 0, 0.25], ["As", "4b", 0.25, 0.5579, 0], ["P", "4c", 0, 0.25, 0.6711]], "relaxed_in": "r²SCAN", "starting_structure": "a calculated one from the Materials Project"}, "ground_state": {"method": "r²SCAN", "program": "our DFT code", "energy_above_hull_meV_per_atom": 30, "magnetic_order": "none"}, "notes_on_the_results": {"notes": ["Aligned by the mean electrostatic potential, HSE06's valence-band top lies 0.20 eV below r²SCAN's, and its conduction-band bottom 0.12 eV above r²SCAN's, whose gap is 0.83 eV with the supercell's settings. The chemical potentials are bounded by the crystal's competing phases, calculated in our DFT code with r²SCAN at 0 K. Any lower form of its own formula is ignored. These energies put the crystal 30 meV per atom above its competing phases of other formulas, which is within the functional's error, so it is taken as level with them, which narrows the chemical potentials' range or fixes them.", "p-type limit: 0.00 eV, counted from the valence-band top into the gap, and so inside the band. Only with the Fermi level there would interstitial Cd (2+) cost nothing. By HSE06's edges that is too near the edge to tell whether p-type doping is hindered. This is with chemical potentials, counted from the elements at 0 K, of −0.45 eV for Cd, 0.00 eV for As and −0.08 eV for P, in equilibrium with elemental As, solid CdAs₂ from the Materials Project and solid CdP₂ from the Materials Project.", "In that growth, with the Fermi level at the valence-band top, the formation energies, in the order in which the donors would pin it, are 0.00 eV for interstitial Cd (2+), 0.99 eV for P on Cd (3+), 1.02 eV for interstitial As (3+), 1.06 eV for As on Cd (3+), 1.12 eV for Cd on As (3+), 0.78 eV for As on Cd (2+, spin 1/2), 0.80 eV for interstitial P (2+, spin 1/2), 1.73 eV for interstitial As (4+, spin 1/2), 1.35 eV for interstitial P (3+), 0.94 eV for interstitial As (2+, spin 1/2), 0.96 eV for P on Cd (2+, spin 1/2), 2.53 eV for interstitial As (5+), 1.03 eV for the P vacancy (2+, spin 1/2), 1.59 eV for the P vacancy (3+), 0.64 eV for the P vacancy (+), 2.10 eV for Cd on P (3+), 0.71 eV for As on Cd (+), 1.51 eV for Cd on As (2+, spin 1/2), 1.64 eV for Cd on P (2+, spin 1/2), 0.86 eV for interstitial P (+), 0.91 eV for the As vacancy (+), 0.98 eV for interstitial Cd (+, spin 1/2), 1.03 eV for interstitial As (+), 1.10 eV for P on Cd (+), 1.32 eV for Cd on P (+), 1.62 eV for Cd on As (+) and 2.81 eV for the Cd vacancy (+, spin 1/2). Where a defect costs more at a greater charge, by these energies it never takes that charge with the Fermi level in the gap. Interstitial Cd (2+) has 3 As at 2.80 to 3.14 Å, 2 P at 2.87 to 2.94 Å and 2 Cd at 3.09 to 3.14 Å.", "n-type limit: −0.36 eV, counted from the conduction-band bottom into the gap, and so inside the band. Only with the Fermi level there would the Cd vacancy (2−) cost nothing. This is with chemical potentials, counted from the elements at 0 K, of −0.23 eV for Cd, −0.11 eV for As and −0.19 eV for P, in equilibrium with solid CdAs₂ from the Materials Project, solid CdP₂ from the Materials Project and solid Cd₃As₂ from the Materials Project.", "In that growth, with the Fermi level at the conduction-band bottom, the formation energies, in the order in which the acceptors would pin it, are 0.73 eV for the Cd vacancy (2−), 2.31 eV for the P vacancy (3−), 2.83 eV for As on Cd (3−), 2.96 eV for P on Cd (3−), 1.98 eV for the P vacancy (2−, spin 1/2), 3.03 eV for Cd on As (3−), 3.08 eV for Cd on P (3−), 4.51 eV for the As vacancy (4−, spin 1/2), 5.69 eV for the As vacancy (5−), 3.43 eV for the As vacancy (3−), 2.31 eV for As on Cd (2−, spin 1/2), 2.43 eV for Cd on P (2−, spin 1/2), 2.51 eV for P on Cd (2−, spin 1/2), 2.53 eV for Cd on As (2−, spin 1/2), 4.45 eV for interstitial P (3−), 3.04 eV for the As vacancy (2−, spin 1/2), 1.54 eV for the P vacancy (−), 1.57 eV for interstitial P (−), 4.89 eV for interstitial As (3−), 1.64 eV for the Cd vacancy (−, spin 1/2), 1.92 eV for Cd on P (−), 1.97 eV for interstitial As (−), 1.98 eV for As on Cd (−), 2.18 eV for Cd on As (−), 2.19 eV for the As vacancy (−) and 2.28 eV for P on Cd (−). Where a defect costs more at a greater charge, by these energies it never takes that charge with the Fermi level in the gap. Around the Cd vacancy (2−), its 2 nearest P (at first 2.62 Å away) move about 0.1 Å inwards, and its 2 nearest As (at first 2.74 Å away) move about 0.1 Å inwards.", "The Cd vacancy (2+), the As vacancy (3+), the As vacancy (2+), interstitial Cd (4+), interstitial Cd (3+), Cd on P (5+), Cd on P (4+), As on P (2+), As on P (+), P on As (2+) and P on As (+) are left out, since each doesn't hold that charge here, and takes electrons from the valence band or from distant atoms. The Cd vacancy (4−), the Cd vacancy (3−), interstitial Cd (2−), interstitial Cd (−), interstitial As (2−), interstitial P (2−), As on P (2−), As on P (−), P on Cd (5−), P on Cd (4−), P on As (2−) and P on As (−) are left out, since each doesn't hold that charge here, and gives electrons to the conduction band or to distant atoms. Whether a defect holds a charge was tested only in PBEsol or r²SCAN, so a state that is left out might be held with the Fermi level between r²SCAN's band edge and HSE06's. Both limits lie beyond r²SCAN's own band edges, so such a state could pin the Fermi level sooner. A hole or an electron in a wide orbital that is made of a band's own states is taken to move with that band's edge from r²SCAN to HSE06. The formation energies above include that change, which is 0.60 eV for the Cd vacancy (+, spin 1/2), 0.40 eV for the P vacancy (3+), 0.20 eV for the P vacancy (2+, spin 1/2), 0.40 eV for interstitial As (5+), 0.20 eV for interstitial As (4+, spin 1/2), 0.40 eV for interstitial P (3+), 0.40 eV for Cd on P (3+), 0.20 eV for Cd on P (2+, spin 1/2), 0.40 eV for As on Cd (3+), 0.20 eV for As on Cd (2+, spin 1/2), 0.20 eV for the Cd vacancy (−, spin 1/2), 0.24 eV for the As vacancy (5−), 0.12 eV for the As vacancy (2−, spin 1/2), 0.12 eV for the As vacancy (4−, spin 1/2), 0.24 eV for interstitial As (3−) and 0.24 eV for interstitial P (3−).", "The remaining notes are on the crystal's structure and ground state.", "At its size, the gap in r²SCAN is typically 20 to 40% too narrow, by our tests, and can be under half the real one."]}, "run_times": {"this_property": ["Our DFT code, r²SCAN single point (6 atoms, 75 k-points): 4 s on 4 vCPUs (AMD EPYC 9R45).", "Our DFT code, HSE06 single point with band energies (6 atoms, 144 k-points, bands at 2 k-points): 67 s on 16 vCPUs (Intel Xeon).", "Our DFT code, r²SCAN single point with band energies (6 atoms, 144 k-points, bands at 4 k-points): 5 s on 4 vCPUs (AMD EPYC).", "Our DFT code, r²SCAN DFPT Γ-point phonons, permittivity and Born charges with their ground state (6 atoms, 160 k-points, 640-point k-mesh for the density and further k-points of its own for the field's response): 50 s on 16 vCPUs (AMD EPYC).", "pydefect, finite-size charge corrections, 208 runs: 1 to 3 s each on 4 vCPUs (AMD EPYC), summing to 7.8 min.", "Its runs, timed or not, include those on the perfect crystal, and any on an element, but not those behind its hull of competing phases."]}}